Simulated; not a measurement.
{"material": "amorphous SiO₂/largely crystalline HfO₂ with an oxide layer of 50% In and 50% Sn", "family": "dipole layers between amorphous silica and largely crystalline hafnia", "design": {"dopant": "Sn", "codopant": "In", "share": 50}, "added_cations_1e14_per_cm2": {"In": 3.63, "Sn": 3.63}, "method": "Learned potentials made this structure. NEP89 quenched the two films, and PET-MAD relaxed them, and then, with every mass set to 25 u, melted the middle of the stack at 5000 K, held it at 3200 K for 4.5 ps, cooled it to 1400 K in 9 ps and then to 100 K, and relaxed it. r²SCAN at 500 eV (PAW, Γ point, dipole correction) then relaxed it for up to 12 steps, towards 0.12 eV/Å. Atoms tagged 0 stayed where the potentials put them, and those tagged 2 moved as one body. The undoped stacks' and crystalline oxides' values were calculated beforehand in the DFT code, with the same PAW files. A threshold shift is the vacuum step of a blank, which is the same stack with a layer of HfO₂, less this stack's.", "check_against_measurements": "This method missed its check: for six elements, differences between mean shifts were 0.32 V off, where 0.25 was allowed and predicting no change gives 0.44. That supports a large change's direction, and not its size. The other quantities are unchecked. No measured shift was compared for In. No measured shift was compared for Sn.", "limits": "There is no silicon channel, gate metal or fixed charge, and the layer was put at the interface by hand. The potentials have no explicit long-range electrostatics. PET-MAD's energies favour large dipoles more than r²SCAN's do, so it probably exaggerates differences between layers. The slab's free faces can set its gap. The melt's height is fixed by an assumed volume for each oxide, which the added thickness mostly repeats.", "note": "This is one small glass. Its step scatters from glass to glass by 0.6 to 1.2 V, depending on the layer, so only the mean of many is a prediction. A state's shares are as the DFT code divides it among the atoms, and another division would give other shares.", "zero_of_the_shifts": "The blank only adds HfO₂ to HfO₂, which should shift nothing, yet its vacuum step lies 0.26 ± 0.05 V from that of the stack with no layer, for an unknown cause. So the zero of these shifts is unsure by about that much, and those from the blank were mostly more negative than the measured ones. This layer's mean shift is negative from the blank and positive from the stack with no layer, so the calculation doesn't show which way it moves a threshold.", "threshold_shift_of_all_cells_V": {"mean": -0.106, "standard_error": 0.069, "cells": 125, "mean_from_the_stack_with_no_layer": 0.149}, "r2SCAN": {"vacuum_step_hafnia_less_silica_eV": -1.75, "slab_gap_eV": 3.15, "highest_filled_state_shares": {"O": 0.94, "Si": 0.01, "Hf": 0.04, "In": 0.01, "Sn": 0.0}, "lowest_empty_state_shares": {"O": 0.58, "Si": 0.02, "Hf": 0.08, "In": 0.09, "Sn": 0.24}, "threshold_shift_V": 0.647, "largest_force_left_eV_per_angstrom": 0.105, "dopants": {"In": {"effective_coordination_number": 4.81, "oxygen_bond_angstrom": 2.133, "share_of_its_oxygens_on_Si": 0.3, "share_of_its_oxygens_on_Hf": 0.7}, "Sn": {"effective_coordination_number": 5.46, "oxygen_bond_angstrom": 2.064, "share_of_its_oxygens_on_Si": 0.05, "share_of_its_oxygens_on_Hf": 0.89}}, "Si_O_Si_bridges": 44, "oxygens_on_one_Si": 8, "O_O_bonds": 0}, "structure_from_the_learned_potentials": {"cell_angstrom": [10.5, 10.5, 29.0], "elements": "O Si O Si O O Si Si O Si O Si O O O O Si O O O O Si Si O O O Si O O O O O Si O O O O Si O O O O Si O O Si Si Si O O O Si O O Si O O O O O O Si Si O O O O O Si Si Si Si O O O O O Hf O Hf O Hf O O O O Hf O O O Hf O O O Hf Hf O O O O O Hf O O O Hf O O O O O Hf Hf Hf Hf Hf Hf O O Hf O O O O Hf Hf O Hf O O Hf O Hf O O O O Hf Hf Hf O O O O O O O In Sn O Sn O Sn O Sn O O O In O O O O In In O", "tags": "1100011110000011101010000110011010101000100101000000110010011111111111001212111211112212122112111112212212221221121221222122121222221111221212111111111111111111111111", "positions_angstrom": [[1.478, 9.094, 13.359], [7.011, 2.344, 11.181], [5.775, 4.204, 5.442], [0.482, 7.724, 6.085], [7.397, 4.171, 7.452], [2.691, 3.726, 9.89], [5.724, 10.213, 10.949], [3.862, 5.97, 16.466], [0.567, 7.285, 15.004], [7.151, 4.893, 6.005], [1.87, 5.605, 8.32], [2.647, 4.184, 8.331], [4.549, 8.046, 6.343], [10.038, 4.964, 7.316], [6.966, 2.62, 9.568], [6.887, 5.342, 10.304], [6.238, 6.674, 9.729], [0.224, 9.252, 5.541], [7.52, 7.693, 9.649], [6.677, 8.81, 7.456], [5.855, 1.222, 11.535], [1.114, 0.074, 5.993], [10.056, 5.0, 5.685], [2.691, 8.866, 8.246], [0.391, 0.531, 7.362], [1.03, 4.961, 11.618], [1.996, 3.653, 11.382], [0.072, 7.45, 7.661], [1.223, 1.496, 5.212], [10.063, 5.953, 9.753], [0.18, 10.22, 11.508], [8.544, 4.627, 5.181], [2.832, 9.571, 9.701], [0.797, 4.043, 5.205], [0.237, 8.358, 18.234], [3.434, 2.932, 5.496], [6.877, 10.154, 9.799], [5.918, 7.465, 6.974], [4.088, 4.281, 7.595], [10.306, 6.548, 5.203], [0.494, 5.637, 17.846], [8.363, 1.619, 7.546], [0.286, 5.98, 8.341], [1.036, 2.3, 11.404], [2.669, 10.062, 6.047], [7.294, 5.203, 11.869], [9.507, 0.617, 8.169], [7.537, 9.067, 8.802], [5.611, 6.534, 8.266], [2.092, 7.518, 6.033], [8.942, 9.605, 8.274], [4.738, 3.371, 6.399], [8.458, 1.785, 11.626], [9.965, 1.278, 9.556], [7.131, 2.637, 7.936], [1.788, 3.089, 7.458], [6.794, 3.677, 12.143], [5.706, 2.26, 7.169], [6.842, 6.506, 6.037], [6.527, 6.397, 12.73], [4.331, 9.933, 10.168], [0.682, 0.981, 10.553], [5.365, 7.537, 12.32], [5.061, 7.16, 10.747], [3.092, 3.571, 12.529], [2.152, 8.572, 10.792], [5.162, 5.523, 15.691], [1.989, 0.453, 9.748], [0.952, 8.799, 11.851], [10.269, 5.926, 11.354], [1.808, 2.898, 5.821], [3.081, 8.616, 6.681], [7.127, 9.808, 18.27], [2.068, 9.012, 23.815], [9.156, 0.373, 20.066], [5.569, 9.01, 23.811], [7.713, 5.9, 17.937], [1.816, 4.082, 18.358], [7.02, 3.801, 16.675], [3.82, 2.612, 23.377], [8.615, 1.547, 17.68], [7.266, 6.721, 19.719], [7.501, 3.062, 19.62], [8.737, 5.846, 15.017], [3.822, 4.082, 21.986], [7.321, 4.08, 21.995], [5.989, 2.11, 16.182], [2.078, 6.569, 23.76], [2.362, 2.539, 19.528], [0.318, 4.085, 21.999], [7.318, 2.608, 23.382], [5.609, 5.49, 20.209], [5.644, 10.353, 15.957], [9.068, 6.568, 23.767], [8.546, 3.964, 18.307], [3.862, 6.478, 19.701], [5.614, 0.2, 20.236], [5.502, 1.792, 18.117], [2.575, 5.611, 15.534], [2.072, 3.76, 23.807], [7.323, 1.355, 21.796], [0.258, 6.772, 19.536], [3.827, 6.61, 21.801], [0.311, 1.358, 21.801], [0.731, 3.994, 14.395], [5.572, 5.199, 22.283], [0.316, 9.33, 22.001], [7.322, 6.608, 21.804], [10.46, 0.936, 14.849], [3.817, 9.33, 21.994], [9.067, 3.759, 23.815], [10.369, 1.982, 16.559], [0.533, 1.471, 19.782], [3.82, 7.861, 23.388], [7.098, 5.804, 16.027], [0.318, 7.863, 23.395], [9.069, 5.2, 22.291], [5.464, 7.643, 18.955], [5.57, 1.316, 23.747], [7.319, 7.86, 23.391], [3.818, 1.355, 21.795], [2.003, 5.373, 20.113], [7.321, 9.327, 21.997], [5.57, 6.566, 23.761], [0.087, 5.367, 15.57], [0.317, 2.612, 23.385], [1.803, 9.406, 16.068], [5.57, 10.444, 22.278], [0.321, 6.611, 21.809], [9.067, 9.011, 23.819], [2.067, 10.447, 22.284], [5.566, 3.758, 23.808], [9.144, 9.632, 18.39], [2.349, 7.77, 19.357], [1.696, 2.92, 16.747], [1.976, 0.014, 20.076], [2.067, 1.32, 23.752], [9.067, 10.447, 22.285], [0.086, 9.236, 14.97], [2.072, 5.2, 22.285], [10.467, 3.189, 18.908], [9.065, 1.317, 23.758], [6.7, 7.926, 16.102], [0.485, 0.445, 17.977], [3.593, 5.293, 17.96], [4.402, 2.699, 15.338], [8.839, 8.001, 19.653], [3.925, 1.165, 19.526], [7.404, 9.689, 15.239], [9.577, 3.78, 16.507], [7.112, 1.183, 19.332], [8.902, 5.375, 12.036], [5.384, 8.967, 17.419], [8.785, 9.486, 13.787], [1.979, 9.356, 18.111], [9.096, 9.414, 16.366], [0.042, 7.46, 11.855], [3.843, 7.622, 16.618], [8.981, 1.112, 13.381], [3.82, 10.059, 18.099], [7.472, 1.234, 14.863], [5.931, 9.105, 12.16], [4.166, 7.516, 13.356], [2.741, 3.555, 14.542], [2.677, 7.837, 14.692], [9.068, 5.433, 20.038]]}, "structure_after_r2SCAN": {"cell_angstrom": [10.5, 10.5, 29.0], "elements": "O Si O Si O O Si Si O Si O Si O O O O Si O O O O Si Si O O O Si O O O O O Si O O O O Si O O O O Si O O Si Si Si O O O Si O O Si O O O O O O Si Si O O O O O Si Si Si Si O O O O O Hf O Hf O Hf O O O O Hf O O O Hf O O O Hf Hf O O O O O Hf O O O Hf O O O O O Hf Hf Hf Hf Hf Hf O O Hf O O O O Hf Hf O Hf O O Hf O Hf O O O O Hf Hf Hf O O O O O O O In Sn O Sn O Sn O Sn O O O In O O O O In In O", "tags": "1100011110000011101010000110011010101000100101000000110010011111111111001212111211112212122112111112212212221221121221222122121222221111221212111111111111111111111111", "positions_angstrom": [[1.548, 8.833, 13.33], [7.032, 2.247, 11.184], [5.775, 4.204, 5.442], [0.482, 7.724, 6.085], [7.397, 4.171, 7.452], [2.696, 3.706, 9.878], [5.73, 10.152, 10.979], [3.99, 5.516, 16.361], [0.666, 6.837, 14.894], [7.151, 4.893, 6.005], [1.87, 5.605, 8.32], [2.647, 4.184, 8.331], [4.549, 8.046, 6.343], [10.038, 4.964, 7.316], [6.99, 2.563, 9.573], [6.962, 5.292, 10.258], [6.297, 6.629, 9.705], [0.224, 9.252, 5.541], [7.555, 7.671, 9.617], [6.677, 8.81, 7.456], [5.835, 1.166, 11.549], [1.114, 0.074, 5.993], [10.056, 5.0, 5.685], [2.691, 8.866, 8.246], [0.391, 0.531, 7.362], [1.103, 4.957, 11.637], [2.029, 3.619, 11.376], [0.072, 7.45, 7.661], [1.223, 1.496, 5.212], [10.07, 5.882, 9.747], [0.242, 10.204, 11.59], [8.544, 4.627, 5.181], [2.845, 9.533, 9.705], [0.797, 4.043, 5.205], [0.401, 7.866, 18.179], [3.434, 2.932, 5.496], [6.872, 10.12, 9.82], [5.918, 7.465, 6.974], [4.088, 4.281, 7.595], [10.306, 6.548, 5.203], [0.637, 5.137, 17.754], [8.363, 1.619, 7.546], [0.286, 5.98, 8.341], [1.038, 2.289, 11.389], [2.669, 10.062, 6.047], [7.364, 5.117, 11.819], [9.507, 0.617, 8.169], [7.537, 9.067, 8.802], [5.611, 6.534, 8.266], [2.092, 7.518, 6.033], [8.942, 9.605, 8.274], [4.738, 3.371, 6.399], [8.435, 1.616, 11.664], [9.976, 1.22, 9.581], [7.131, 2.637, 7.936], [1.788, 3.089, 7.458], [6.847, 3.605, 12.112], [5.706, 2.26, 7.169], [6.842, 6.506, 6.037], [6.632, 6.321, 12.692], [4.34, 9.844, 10.21], [0.709, 0.955, 10.564], [5.457, 7.441, 12.3], [5.126, 7.085, 10.741], [3.163, 3.467, 12.481], [2.129, 8.508, 10.739], [5.282, 5.075, 15.565], [2.018, 0.422, 9.782], [0.97, 8.711, 11.829], [10.304, 5.863, 11.337], [1.808, 2.898, 5.821], [3.081, 8.616, 6.681], [7.276, 9.287, 18.208], [2.246, 8.484, 23.715], [9.333, -0.137, 19.976], [5.746, 8.482, 23.711], [7.876, 5.433, 17.839], [1.972, 3.587, 18.248], [7.151, 3.339, 16.598], [3.997, 2.084, 23.277], [8.741, 1.026, 17.577], [7.417, 6.227, 19.622], [7.673, 2.565, 19.516], [8.832, 5.348, 14.911], [3.999, 3.554, 21.886], [7.498, 3.552, 21.896], [6.114, 1.656, 16.076], [2.255, 6.041, 23.66], [2.516, 2.034, 19.399], [0.496, 3.556, 21.899], [7.496, 2.08, 23.282], [5.777, 4.979, 20.108], [5.786, 9.896, 15.909], [9.246, 6.04, 23.667], [8.694, 3.498, 18.208], [4.026, 5.954, 19.599], [5.787, -0.299, 20.137], [5.648, 1.322, 18.025], [2.689, 5.187, 15.44], [2.25, 3.232, 23.707], [7.5, 0.827, 21.696], [0.413, 6.261, 19.444], [4.004, 6.082, 21.701], [0.488, 0.83, 21.701], [0.833, 3.557, 14.268], [5.749, 4.671, 22.184], [0.494, 8.802, 21.902], [7.499, 6.08, 21.705], [10.554, 0.494, 14.786], [3.995, 8.802, 21.895], [9.244, 3.231, 23.715], [10.509, 1.503, 16.495], [0.69, 0.972, 19.69], [3.998, 7.333, 23.288], [7.216, 5.337, 15.94], [0.496, 7.335, 23.295], [9.246, 4.672, 22.191], [5.618, 7.132, 18.86], [5.747, 0.788, 23.647], [7.496, 7.332, 23.291], [3.995, 0.827, 21.696], [2.175, 4.852, 20.01], [7.498, 8.799, 21.897], [5.748, 6.038, 23.661], [0.189, 4.893, 15.457], [0.495, 2.084, 23.285], [1.913, 8.931, 16.022], [5.747, 9.916, 22.178], [0.498, 6.083, 21.71], [9.244, 8.483, 23.719], [2.245, 9.919, 22.184], [5.744, 3.23, 23.708], [9.29, 9.12, 18.316], [2.522, 7.259, 19.264], [1.846, 2.48, 16.603], [2.143, -0.484, 19.979], [2.244, 0.792, 23.652], [9.244, 9.919, 22.185], [0.188, 8.792, 14.918], [2.249, 4.672, 22.185], [10.626, 2.666, 18.77], [9.242, 0.789, 23.658], [6.838, 7.462, 16.014], [0.637, -0.046, 17.89], [3.741, 4.798, 17.838], [4.526, 2.245, 15.24], [9.0, 7.486, 19.58], [4.097, 0.674, 19.432], [7.519, 9.242, 15.145], [9.712, 3.293, 16.412], [7.266, 0.693, 19.205], [8.965, 5.264, 12.01], [5.533, 8.481, 17.337], [8.902, 9.068, 13.702], [2.14, 8.862, 18.05], [9.192, 8.922, 16.296], [-0.001, 7.421, 11.788], [3.98, 7.157, 16.556], [9.098, 0.69, 13.27], [3.971, 9.57, 18.012], [7.582, 0.788, 14.773], [5.984, 9.028, 12.171], [4.277, 7.364, 13.348], [2.861, 3.132, 14.471], [2.758, 7.428, 14.642], [9.233, 4.916, 19.935]]}, "run_times": ["melt and quench of 2 cells with the learned potential PET-MAD, 64 runs (166 atoms): 2,500 to 6,075 s each on 4 vCPUs (AMD EPYC, Intel Xeon).", "r²SCAN relaxation, 127 runs (166 atoms): 131 to 1,155 s each on 16 vCPUs (AMD EPYC, Intel Xeon).", "HSE06 single point, 4 runs (166 atoms): 437 to 1,219 s each on 16 vCPUs (AMD EPYC, Intel Xeon)."]}